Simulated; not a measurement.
{"formula": "Tl3NpSn2S6", "space_group": "C2/m", "property": "Mössbauer parameters", "of": {"nucleus": "237Np"}, "method": {"name": "r²SCAN+rVV10", "program": "dft", "known_error": "In our tests its isomer shifts missed 6 measured ones by 6 mm/s on average, of a range of 92."}, "notes": ["The parameters are for atoms at rest. They are calculated with harder PAW data than usual. Velocities are for the γ ray of 59.54 keV. The coupling is eQVzz, for the ground level's tabulated quadrupole moment Q of +3886 mb (Stone, IAEA, INDC(NDS)-0833, 2021).", "The isomer shift is against NpAl₂, from the density at the nucleus by a straight line that is fitted to the measured shifts of 6 sites. So few sites, of which only one is in a metal, make the known error itself unsure. The one of Np(VI) was missed by 16 mm/s when it was left out of the fit. We haven't compared this nucleus's calculated couplings with measured ones.", "Spin–orbit coupling is left out, which can move the gradients at and beside Tl, Np and Sn. In our tests it moved some heavy elements' by next to nothing, and Bi's in Bi₂Se₃ by over half.", "The gradients are those of the magnetic state, whose order, uneven filling of the orbitals or slight distortion can give a site a gradient or an asymmetry that the structure's symmetry forbids.", "The remaining notes are on the crystal's structure and ground state.", "A partly filled 5f shell has several states in r²SCAN, and a calculation can end in one that is up to 0.1 eV per atom above the lowest, with another gap and another ranking of the magnetic orders.", "The ground state's moments on neptunium are the spins alone, without the orbital moments that spin–orbit coupling brings. The real moments on neptunium, and their order, may be quite different, or they may vanish.", "r²SCAN+rVV10 can give a metal moments that are too large, or that the real one lacks, and can choose the wrong order."], "values": {"sites": {"Np": {"isomer_shift_mm_per_s": -6, "quadrupole_coupling_mm_per_s": null}}}, "structure": {"cell": {"a": 7.053, "b": 12.173, "c": 7.638, "beta": 107.58}, "sites": [["Tl", "2a", 0, 0, 0], ["Tl", "4g", 0, 0.3303, 0], ["Np", "2d", 0, 0.5, 0.5], ["Sn", "4h", 0, 0.1666, 0.5], ["S", "4i", 0.2468, 0, 0.7038], ["S", "8j", 0.2263, 0.339, 0.6985]], "relaxed_in": "r²SCAN+rVV10", "starting_structure": "a calculated one from the Alexandria database"}, "ground_state": {"method": "r²SCAN+rVV10", "program": "dft", "energy_above_hull_meV_per_atom": 44, "magnetic_order": "antiferromagnetic"}, "notes_on_the_results": {"notes": ["At Np the calculation gives a quadrupole coupling eQVzz of +24.22 mm/s, from Vzz = +12.4 at 58° to its shortest bond (to S) and η = 0.22, with Vzz in 10²¹ V/m².", "No quadrupole coupling is given as a value, since the f shell may be partly filled, and this calculation can't be relied on for which of its orbitals are filled.", "No hyperfine field is given, since at Np it usually comes mostly from the 5f electrons' orbital moment, which needs spin–orbit coupling.", "The remaining notes are on the crystal's structure and ground state.", "The ground state's Fermi level lies about 0.3 eV below a gap of about 0.6 eV, with 2 holes between them for every 24 atoms. r²SCAN puts the filled 5f levels of neptunium too high and the empty ones too low, which can close a gap."]}, "run_times": {"this_property": ["r²SCAN+rVV10 single point with electric field gradients, 2 runs (24 atoms, spin-polarised, 800 eV cutoff): 21 min (336 k-points) and 28 min (168 k-points) on 32 vCPUs (Intel Xeon)."]}}